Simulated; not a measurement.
{"formula": "CuO", "space_group": "C2/c", "property": "relaxed structure and ground state", "method": {"name": "SCAN", "program": "VASP 6.6.1", "in_general": "The crystal is relaxed with density functional theory in VASP, a plane-wave PAW code, using SCAN, a meta-GGA functional, with spin. DFT starts from a learned potential's guess (PET-MAD or PET-OMat) where that lies near the starting structure, and from the starting structure too where the guess goes far. A few collinear magnetic orders are tried wherever a moment survives, and the relaxation keeps the starting symmetry unless such an order lowers it. All this is at 0 K, for perfectly ordered crystals, without zero-point energy, spin–orbit coupling, a Hubbard U or long-range dispersion forces. VASP gives the energies, forces and stresses, and our own optimiser moves the atoms and the cell, with the stress corrected for the finite cutoff."}, "structure": {"cell": {"a": 4.076, "b": 4.091, "c": 5.132, "beta": 90.66}, "sites": [["Cu", "4c", 0.25, 0.25, 0], ["O", "4e", 0, 0.0037, 0.25]], "relaxed_in": "SCAN", "starting_structure": "a measured one from the Crystallography Open Database", "before_relaxation": {"space_group": "C2/c", "cell": {"a": 4.684, "b": 3.423, "c": 5.129, "beta": 99.54}, "sites": [["Cu", "4c", 0.25, 0.25, 0], ["O", "4e", 0, 0.0816, 0.25]]}}, "values": {"volume_Å3_per_atom": 10.7, "density_g_per_cm3": 6.17, "formation_energy_eV_per_atom": -0.806, "band_gap_eV": 0.39, "least_direct_gap_eV": 0.99, "magnetic_order": "antiferromagnetic", "net_spin_moment_μB_per_formula_unit": 0.0, "largest_atomic_spin_moment_μB": 0.62}, "measured": ["The calculation began from the structure of COD 7212242 (Volanti et al., CrystEngComm, 2010, doi:10.1039/b922978g)."], "notes_on_the_results": {"notes": ["Relaxed CuO: space group C2/c, which is within 0.1 Å of space group P4_2/mmc, 4 atoms in the primitive cell, 10.70 Å³ per atom, 6.17 g/cm³", "Neighbours: Cu has 4 O at 1.93 Å and 4 Cu at 2.89 Å [CuO₄ square, angles 83 to 97°]. O has 4 Cu at 1.93 Å.", "DFT ends in this structure both from the starting structure and from a learned potential's guess.", "Formation energy: −0.806 eV per atom, from fcc Cu (space group Fm-3m) and O₂ molecules.", "Magnetism: antiferromagnetic, with no net moment. Spins are opposed in half of the Cu–Cu pairs at 2.89 Å and in half at 3.26 Å. The moments within atomic spheres, whose radii are about 0.4 of each atom's shortest bond and so grow with it, are Cu ±0.62 μB.", "This is the lowest state found from 15 collinear starts. On the structure relaxed from parallel spins, rougher runs with fewer k-points give the states these energies in meV per Cu, by the share of pairs that are opposed: this order (none of other Cu–Cu at 2.88 Å, all of bridged Cu–Cu at 2.88 Å, half of Cu–Cu at 3.28 Å and all at 5.15 Å), −32; none of other Cu–Cu at 2.88 Å, none of bridged Cu–Cu at 2.88 Å, half of Cu–Cu at 3.28 Å and all at 5.15 Å, −29; all of other Cu–Cu at 2.88 Å, all of bridged Cu–Cu at 2.88 Å, half of Cu–Cu at 3.28 Å and all at 5.15 Å, −29; parallel, 0. With each relaxed and with the full k-points, this state lies 32 meV per Cu below parallel spins. The list leaves out further states, from −29 up. In the list, the state at 0 is a metal.", "Band gap (SCAN): 0.39 eV, indirect. The least direct gap is 0.99 eV. That is in the zone of the magnetic cell, which is 4 times as large as the crystal's primitive cell and folds its bands."]}, "run_times": {"this_calculation": ["VASP, SCAN single point, 16 runs (light settings): from 55 s (4 atoms, 300 k-points, spin-polarised) to 5.4 min (8 atoms, 147 k-points, spin-polarised) on 4 vCPUs, summing to 46 min.", "VASP, SCAN single point, 5 runs (spin-polarised, light settings): from 2.9 min (8 atoms, 200 k-points) to 5.5 min (16 atoms, 96 k-points) on 16 vCPUs, summing to 21 min.", "The learned potential PET-OMat, finite-difference Hessian to precondition DFT's relaxation, 10 runs: from 8 s (4 atoms) to 12 s (16 atoms) on 4 vCPUs (AMD EPYC), summing to 1.7 min.", "VASP, SCAN relaxation, 8 runs (spin-polarised): from 3.9 min (4 atoms, 192 k-points, 4 steps) to 42 min (16 atoms, 60 k-points, 8 steps) on 16 vCPUs (AMD EPYC), summing to 1.9 h.", "VASP, SCAN relaxation, 2 runs (spin-polarised, 3 steps): 10 min (4 atoms, 2,366 k-points) and 10 min (16 atoms, 128 k-points) on 32 vCPUs.", "VASP, SCAN single point with band energies (16 atoms, 128 k-points, bands at 249 k-points, spin-polarised): 31 min on 16 vCPUs (Intel Xeon).", "Together these used 58 vCPU-hours."]}}